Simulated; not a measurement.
{"formula": "Be2Sn2AsP3", "space_group": "C2", "property": "lattice thermal conductivity", "of": {"temperature_K": 600}, "method": {"name": "the phonons' Boltzmann equation with three-phonon, four-phonon and isotope scattering, and wave-like tunnelling between branches, on forces from r²SCAN", "program": "The DFT code, phono3py 4.13 and FourPhonon 1.3, with our own scripts for the force constants", "known_error": "In our test of r²SCAN near 300 K on 44 crystals that are bonded in three dimensions, it lay typically 13% above single crystals' measured values and 50% above polycrystals', and one in ten was off by a factor of 2."}, "notes": ["As and P are ordered here on sites with like surroundings, over which a real sample may mix them at random. The conductivity is the ordered model's. Scattering by disorder is left out, so the disordered alloy's may be several times lower, above all where it mixes unlike masses.", "The conductivity is a mean over directions, for the perfect lattice as it is at 0 K, whether or not that survives to this temperature.", "The force constants were fitted to the forces in 178 randomly displaced supercells, with Born charges found by perturbation theory with r²SCAN.", "The strongest bonds set the cubic forces' share, which says little of a loosely held atom.", "The carriers' medians are weighted by the heat that each mode carries, and that of the free path needn't be the product of the other two. These medians follow whichever modes still carry the heat, so more scattering can raise them.", "Branches are counted from the lowest at each wavevector.", "The phonons' mesh has 1,210 wavevectors, and a listed mode's share of the heat is that of all its equivalent wavevectors together. The modes nearest Γ also stand for the longer waves that the mesh misses, so their shares, and those of the lowest frequencies, depend on the mesh.", "Tunnelling between branches is in the conductivity, and is left out of the shares of the heat and of the medians.", "The grains' walls are taken to scatter every phonon. The values by axis within one grain have the bulk crystal's tunnelling.", "Wavevectors q are in the reciprocal axes of the conventional cell.", "The values leave out spin–orbit coupling."], "values": {"conductivity_W_per_m_K": 12, "conductivity_by_axis_W_per_m_K": {"a": 11, "b": 12, "c": 12}, "principal_conductivities_W_per_m_K": [11, 12, 13], "isotopically_pure_conductivity_W_per_m_K": 12, "conductivity_in_100_nm_grains_W_per_m_K": 5.1, "conductivity_by_axis_within_one_100_nm_grain_W_per_m_K": {"a": 4.9, "b": 5.1, "c": 5.2}, "frequency_below_which_heat_is_carried_in_100_nm_grains_cm-1": {"50%": 68, "90%": 148}, "percent_of_heat_by_the_lowest_three_branches_in_100_nm_grains": 75, "lattice_thermal_diffusivity_mm2_per_s": 6.2, "isochoric_heat_capacity_MJ_per_m3_K": 1.93, "heat_carriers": {"median_free_path_nm": 160, "median_speed_km_per_s": 2.8, "median_lifetime_ps": 52, "percent_of_heat_capacity_that_carries_half_the_heat": 0.71}, "frequency_below_which_heat_is_carried_cm-1": {"50%": 55, "90%": 98}, "percent_of_heat_by_frequency_cm-1": {"0 to 20": 2, "20 to 40": 30, "40 to 60": 29, "60 to 80": 22, "80 to 100": 8, "100 to 120": 4, "120 to 140": 1, "over 140": 5}, "percent_of_heat_by_branch": {"1": 37, "2": 23, "3": 28, "4": 3, "5": 2, "6": 2, "7 to 24": 5}, "modes_that_carry_the_most_heat": [{"branch": 3, "at": "q = (0, 1/11, 0)", "equivalent_wavevectors": 2, "frequency_cm-1": 30, "speed_km_per_s": 5.3, "lifetime_ps": 180, "percent_of_heat": 3.1}, {"branch": 1, "at": "q = (1/5, 1/11, 0)", "equivalent_wavevectors": 4, "frequency_cm-1": 24, "speed_km_per_s": 2.9, "lifetime_ps": 320, "percent_of_heat": 2.8}, {"branch": 3, "at": "q = (1/5, 0, 0)", "equivalent_wavevectors": 2, "frequency_cm-1": 32, "speed_km_per_s": 5.2, "lifetime_ps": 140, "percent_of_heat": 2.5}, {"branch": 1, "at": "q = (0, 1/11, 1/11)", "equivalent_wavevectors": 4, "frequency_cm-1": 25, "speed_km_per_s": 2.9, "lifetime_ps": 230, "percent_of_heat": 2.1}, {"branch": 3, "at": "q = (0, 1/11, 1/11)", "equivalent_wavevectors": 4, "frequency_cm-1": 50, "speed_km_per_s": 5.6, "lifetime_ps": 58, "percent_of_heat": 2.0}, {"branch": 3, "at": "q = (0, 0, 1/11)", "equivalent_wavevectors": 2, "frequency_cm-1": 35, "speed_km_per_s": 5.5, "lifetime_ps": 94, "percent_of_heat": 1.9}, {"branch": 1, "at": "q = (0, 0, 1/11)", "equivalent_wavevectors": 2, "frequency_cm-1": 20, "speed_km_per_s": 3.4, "lifetime_ps": 230, "percent_of_heat": 1.7}, {"branch": 1, "at": "q = (1/5, 0, −1/11)", "equivalent_wavevectors": 2, "frequency_cm-1": 20, "speed_km_per_s": 3.3, "lifetime_ps": 240, "percent_of_heat": 1.7}], "heat_capacity_weighted_anharmonic_linewidth_percent_of_frequency": 0.96, "cubic_forces_at_classical_thermal_displacements_percent_of_harmonic": 22, "four_phonon_percent_of_heat_carrying_phonons_scattering": 12, "tunnelling_percent_of_conductivity": 1}, "structure": {"cell": {"a": 12.241, "b": 5.459, "c": 5.459, "beta": 116.31}, "sites": [["Be", "4c", 0.1285, 0, 0.3872], ["Sn", "4c", 0.1259, 0.5118, 0.872], ["As", "2a", 0, 0.2001, 0], ["P", "2b", 0, 0.8081, 0.5], ["P", "4c", 0.2499, 0.2562, 0.7005]], "relaxed_in": "r²SCAN", "starting_structure": "a calculated one from the Open Quantum Materials Database"}, "ground_state": {"method": "r²SCAN", "program": "dft", "energy_above_hull_meV_per_atom": 6, "magnetic_order": "none"}, "notes_on_the_results": {"notes": ["The direction of the lowest principal value lies 10° from a.", "The conductivity would be 14% higher without four-phonon scattering, and unchanged in the relaxation-time approximation.", "Our own correction for the longest sound waves, which phono3py's mesh samples poorly, gives 13% of the conductivity.", "By the fitted force constants, the lowest optical mode at Γ is 99 cm⁻¹, with 73% of its kinetic energy on Sn, 13% on As and 13% on P; and the lowest mode of the waves that double the cell, at q = (1/2, 1/2, 1/2), is 69 cm⁻¹, with 66% of its kinetic energy on Sn and 25% on As.", "A separate calculation of its harmonic spectrum, by frozen waves, found no imaginary mode at its own wavevectors.", "The remaining notes are on the crystal's structure and ground state.", "At its size, the gap in r²SCAN is typically 20 to 40% too narrow, by our tests, and can be under half the real one."]}, "run_times": {"this_property": ["Drawing of randomly displaced supercells: 1 s on 4 vCPUs (Intel Xeon).", "r²SCAN single point, 106 runs: from 13 s (24 atoms, 12 k-points) to 30 s (32 atoms, 12 k-points) on 4 vCPUs (AMD EPYC), summing to 35 min.", "r²SCAN single point, 76 runs: from 8 s (40 atoms, 9 k-points) to 16 s (40 atoms, 12 k-points) on 16 vCPUs (AMD EPYC), summing to 13 min.", "r²SCAN DFPT permittivity and Born charges with their ground state (8 atoms, 128 k-points, 432-point k-mesh for the density and further k-points of its own for the field's response): 44 s on 16 vCPUs (AMD EPYC).", "phono3py and FourPhonon, phonon Boltzmann transport with three-phonon scattering and randomly sampled four-phonon processes, after a fit of force constants to given forces (8 atoms, 1,210 three-phonon q-points): 5.5 min on 16 vCPUs (AMD EPYC).", "Together these used 7.6 vCPU-hours."]}}